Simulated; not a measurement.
{"series": "Selective deposition: a molecule's loss from a layer of MeSO₃H [methanesulfonic acid] on each surface, by H₂ [hydrogen]", "what_changes": "the surface", "about": "These values are gathered from the members' own records, and the series may have further members that aren't given here. A pair of members is compared in the methods that have both. The methods disagree on it if two put it in opposite orders, each by more than any stated margin, and it's otherwise too close to tell if one is within that margin. Signs are counted likewise. A percentage is null where the mean size is within the margin. Agreement between methods doesn't show that they're right.", "quantities": [{"quantity": "the energy of the fastest reaction's top, from the reactants, in eV", "methods_and_checks": ["Each member is the first loss from one small, full layer, of a molecule from its better-held half (or of the nearest pairs, for a disulfide). A molecule's going back as it came is left out of the losses by heat. Which sorts were searched depends on what lies near those molecules, such as a proton of the face's, so a difference between members may be their packings' doing. A lower path, or another reaction altogether, may exist. Plane-wave PAW DFT on slabs in the DFT code. Learned potentials proposed the structures, r²SCAN+rVV10 converged them, and any other method is a single point on those. Energies have no zero-point terms. The fastest of the searched reactions is taken for each member, by transition-state theory at 250 °C and 10 Pa, so its sort can change along the series. No rate can exceed the gas's collisions with a site. A star marks what is bound to the surface, and an amorphous face is one small patch, whose sites may not be typical. A product can fall back until its by-product leaves, or until a further step uses it up, which is assumed to take a second. An H atom that splits off an arriving molecule on a metal is assumed not to return. This method's transition states missed our check against measurements: r²SCAN+rVV10 put 18 of 19, mostly of small molecules on silicon and metals, lower against the gas than experiments do, and was off by 0.38 eV on average (76% of their mean size, or 3.7 decades in a rate at 250 °C), and rev-vdW-DF2 by 0.30 eV (59%). A second check judged r²SCAN+rVV10's mean errors by pass marks that we fixed beforehand. Its measurements are mostly of small molecules, and its desorptions mostly of weakly bound ones, near 200 K. The 55 free-energy barriers to desorption from metals were 22% off, mostly too high, which passes, but is no better than guessing one value for all (rev-vdW-DF2 was 30% off, mostly too low, and misses). Without Au and Ag r²SCAN+rVV10's error is 32%, which would miss. The 31 on bare oxides and graphite were 18% off, which passes (rev-vdW-DF2 was 29% off, and misses). The 20 prefactors of desorption were 1.5 decades off, mostly too high, which only just passes, but is no better than guessing one value for all. The 16 free-energy barriers to a first reaction on metals were 26% off, mostly too low, which misses (rev-vdW-DF2 was 26% off, mostly too low, and misses). The 14 free-energy barriers to a layer's decomposition on metals were 51% off, mostly too high, which misses, and is no better than guessing one value for all (rev-vdW-DF2 was 50% off, and misses). The worst was four times too high, in a perfect layer that left its fragments no free site, and 3 more layers gave no value. The 10 chances that a precursor reacts at a collision were 4.2 decades off, too high in 8, which misses, and is no better than guessing one value for all (rev-vdW-DF2 was 4.0 decades off, too high in 8, and misses). About half of those references are our estimates from the dose that saturates a face, whereas the calculation is for its best site. The 12 chances that H₂ or CH₄ reacts at a collision with a metal were 1.6 decades off, too high in 12, which passes (rev-vdW-DF2 was 1.0 decades off, too high in 10, and passes). The 43 full layers' densities were 27% off, which misses. On metals the outcome was right for 42 of 43 molecules that react on heating, and 18 of 27 that leave whole, which misses. Another 5 of its slowest cases hadn't ended. No rate was checked for a precursor of Mo, Ru or Hf, on a native oxide, or for any precursor on a layer. These are calculated steps on ideal slabs, and no forecast of whether or where a film grows, even where the methods agree. A rule that we built on such steps called 22 of 50 published cases of selective deposition rightly (44%), where always saying “no selectivity” gets 25."], "members": [{"member": "amorphous Al₂O₃ with 7.2 OH per nm²", "note": "CH₃O₃S* + H₂ → MeSO₃H + H*. Another proposed path, which might be lower, came to nothing in DFT. In r²SCAN+rVV10 its products lie 0.65 eV above that top, which can matter more to its rate. The layer is crowded, in that its weakest molecule gains 0.7 eV less than a lone one in r²SCAN+rVV10. Any one molecule's loss can relieve that, so a fast loss may only thin the layer.", "r²SCAN+rVV10": 2.06, "optB88-vdW": 2.05, "HSE06-D3(BJ)": 2.08, "ωB97M-V": 2.13}, {"member": "amorphous SiO₂ with 4.1 OH per nm²", "note": "CH₃O₃S* + H₂ → MeSO₃H + H*. The layer is crowded, in that its weakest molecule gains 0.5 eV less than a lone one in r²SCAN+rVV10. Any one molecule's loss can relieve that, so a fast loss may only thin the layer.", "r²SCAN+rVV10": 1.66, "rev-vdW-DF2": 1.63, "optB88-vdW": 1.69, "HSE06-D3(BJ)": 1.65, "ωB97M-V": 1.79}, {"member": "amorphous Si₃N₄ with 4.3 NH₂ and 4.3 NH per nm²", "note": "CH₃O₃S* + H₂ → MeSO₃H + H*. The layer is crowded, in that its weakest molecule gains 0.3 eV less than a lone one in r²SCAN+rVV10. Any one molecule's loss can relieve that, so a fast loss may only thin the layer.", "r²SCAN+rVV10": 2.05, "rev-vdW-DF2": 2.04, "optB88-vdW": 2.14, "ωB97M-V": 2.23}, {"member": "bare Mo(110)", "note": "CH₃O₃S* + H₂ → MeSO₃H + H*. A stretch of its way has no located saddle, and a higher one may lie there. Its top has no imaginary vibration among the atoms that were moved, so it's very flat, or needs more of the face to move. Where a top has no imaginary vibration, its softest one is taken as the reaction's. In r²SCAN+rVV10 its products lie 0.64 eV above that top, which can matter more to its rate. Its cell is the wider one. The layer is crowded, in that its weakest molecule gains 1.3 eV less than a lone one in r²SCAN+rVV10. Any one molecule's loss can relieve that, so a fast loss may only thin the layer. ", "rev-vdW-DF2": 0.87, "optB88-vdW": 0.93}, {"member": "bare Ru(0001)", "note": "CH₃O₃S* + H₂ → MeSO₃H + H*. A stretch of its way has no located saddle, and a higher one may lie there. In r²SCAN+rVV10 its products lie 1.31 eV above that top, which can matter more to its rate. Its cell is the wider one. The layer is crowded, in that its weakest molecule gains 1.0 eV less than a lone one in r²SCAN+rVV10. Any one molecule's loss can relieve that, so a fast loss may only thin the layer. ", "r²SCAN+rVV10": 0.8, "rev-vdW-DF2": 0.82, "optB88-vdW": 0.88}, {"member": "bare TiN(100)", "note": "CH₃O₃S* + H₂ → MeSO₃H + H*. In r²SCAN+rVV10 its products lie 0.77 eV above that top, which can matter more to its rate. Its cell is the wider one.", "r²SCAN+rVV10": 2.6, "rev-vdW-DF2": 2.56, "optB88-vdW": 2.61}, {"member": "bare W(110)", "note": "CH₃O₃S* + H₂ → MeSO₃H + H*. A stretch of its way has no located saddle, and a higher one may lie there. In r²SCAN+rVV10 its products lie 0.37 eV above that top, which can matter more to its rate. Its cell is the wider one. The layer is crowded, in that its weakest molecule gains 2.0 eV less than a lone one in r²SCAN+rVV10. Any one molecule's loss can relieve that, so a fast loss may only thin the layer. ", "r²SCAN+rVV10": 1.01, "rev-vdW-DF2": 1.0, "optB88-vdW": 1.05}, {"member": "methylated amorphous SiO₂ (a model of SiOCH), with 2.8 Si–CH₃ and 1.4 OH per nm²", "note": "CH₃O₃S* + H₂ → MeSO₃H + H*.", "r²SCAN+rVV10": 1.7, "rev-vdW-DF2": 1.6, "optB88-vdW": 1.67, "HSE06-D3(BJ)": 1.6, "ωB97M-V": 1.75}]}, {"quantity": "the fastest reaction's barrier from the bound molecule, in eV", "methods_and_checks": ["Each member is the first loss from one small, full layer, of a molecule from its better-held half (or of the nearest pairs, for a disulfide). A molecule's going back as it came is left out of the losses by heat. Which sorts were searched depends on what lies near those molecules, such as a proton of the face's, so a difference between members may be their packings' doing. A lower path, or another reaction altogether, may exist. Plane-wave PAW DFT on slabs in the DFT code. Learned potentials proposed the structures, r²SCAN+rVV10 converged them, and any other method is a single point on those. Energies have no zero-point terms. The fastest of the searched reactions is taken for each member, by transition-state theory at 250 °C and 10 Pa, so its sort can change along the series. No rate can exceed the gas's collisions with a site. A star marks what is bound to the surface, and an amorphous face is one small patch, whose sites may not be typical. A product can fall back until its by-product leaves, or until a further step uses it up, which is assumed to take a second. An H atom that splits off an arriving molecule on a metal is assumed not to return. This method's transition states missed our check against measurements: r²SCAN+rVV10 put 18 of 19, mostly of small molecules on silicon and metals, lower against the gas than experiments do, and was off by 0.38 eV on average (76% of their mean size, or 3.7 decades in a rate at 250 °C), and rev-vdW-DF2 by 0.30 eV (59%). A second check judged r²SCAN+rVV10's mean errors by pass marks that we fixed beforehand. Its measurements are mostly of small molecules, and its desorptions mostly of weakly bound ones, near 200 K. The 55 free-energy barriers to desorption from metals were 22% off, mostly too high, which passes, but is no better than guessing one value for all (rev-vdW-DF2 was 30% off, mostly too low, and misses). Without Au and Ag r²SCAN+rVV10's error is 32%, which would miss. The 31 on bare oxides and graphite were 18% off, which passes (rev-vdW-DF2 was 29% off, and misses). The 20 prefactors of desorption were 1.5 decades off, mostly too high, which only just passes, but is no better than guessing one value for all. The 16 free-energy barriers to a first reaction on metals were 26% off, mostly too low, which misses (rev-vdW-DF2 was 26% off, mostly too low, and misses). The 14 free-energy barriers to a layer's decomposition on metals were 51% off, mostly too high, which misses, and is no better than guessing one value for all (rev-vdW-DF2 was 50% off, and misses). The worst was four times too high, in a perfect layer that left its fragments no free site, and 3 more layers gave no value. The 10 chances that a precursor reacts at a collision were 4.2 decades off, too high in 8, which misses, and is no better than guessing one value for all (rev-vdW-DF2 was 4.0 decades off, too high in 8, and misses). About half of those references are our estimates from the dose that saturates a face, whereas the calculation is for its best site. The 12 chances that H₂ or CH₄ reacts at a collision with a metal were 1.6 decades off, too high in 12, which passes (rev-vdW-DF2 was 1.0 decades off, too high in 10, and passes). The 43 full layers' densities were 27% off, which misses. On metals the outcome was right for 42 of 43 molecules that react on heating, and 18 of 27 that leave whole, which misses. Another 5 of its slowest cases hadn't ended. No rate was checked for a precursor of Mo, Ru or Hf, on a native oxide, or for any precursor on a layer. These are calculated steps on ideal slabs, and no forecast of whether or where a film grows, even where the methods agree. A rule that we built on such steps called 22 of 50 published cases of selective deposition rightly (44%), where always saying “no selectivity” gets 25."], "members": [{"member": "amorphous Al₂O₃ with 7.2 OH per nm²", "note": "CH₃O₃S* + H₂ → MeSO₃H + H*. Another proposed path, which might be lower, came to nothing in DFT. In r²SCAN+rVV10 its products lie 0.65 eV above that top, which can matter more to its rate. The layer is crowded, in that its weakest molecule gains 0.7 eV less than a lone one in r²SCAN+rVV10. Any one molecule's loss can relieve that, so a fast loss may only thin the layer.", "r²SCAN+rVV10": 2.12, "rev-vdW-DF2": 2.09, "optB88-vdW": 2.15, "HSE06-D3(BJ)": 2.18, "ωB97M-V": 2.21}, {"member": "amorphous SiO₂ with 4.1 OH per nm²", "note": "CH₃O₃S* + H₂ → MeSO₃H + H*. The layer is crowded, in that its weakest molecule gains 0.5 eV less than a lone one in r²SCAN+rVV10. Any one molecule's loss can relieve that, so a fast loss may only thin the layer.", "r²SCAN+rVV10": 1.75, "rev-vdW-DF2": 1.73, "optB88-vdW": 1.85, "HSE06-D3(BJ)": 1.77, "ωB97M-V": 1.92}, {"member": "amorphous Si₃N₄ with 4.3 NH₂ and 4.3 NH per nm²", "note": "CH₃O₃S* + H₂ → MeSO₃H + H*. The layer is crowded, in that its weakest molecule gains 0.3 eV less than a lone one in r²SCAN+rVV10. Any one molecule's loss can relieve that, so a fast loss may only thin the layer.", "r²SCAN+rVV10": 2.11, "rev-vdW-DF2": 2.11, "optB88-vdW": 2.24, "HSE06-D3(BJ)": 2.09, "ωB97M-V": 2.3}, {"member": "bare Mo(110)", "note": "CH₃O₃S* + H₂ → MeSO₃H + H*. A stretch of its way has no located saddle, and a higher one may lie there. Its top has no imaginary vibration among the atoms that were moved, so it's very flat, or needs more of the face to move. Where a top has no imaginary vibration, its softest one is taken as the reaction's. In r²SCAN+rVV10 its products lie 0.64 eV above that top, which can matter more to its rate. Its cell is the wider one. The layer is crowded, in that its weakest molecule gains 1.3 eV less than a lone one in r²SCAN+rVV10. Any one molecule's loss can relieve that, so a fast loss may only thin the layer. ", "rev-vdW-DF2": 1.11}, {"member": "bare Ru(0001)", "note": "CH₃O₃S* + H₂ → MeSO₃H + H*. A stretch of its way has no located saddle, and a higher one may lie there. In r²SCAN+rVV10 its products lie 1.31 eV above that top, which can matter more to its rate. Its cell is the wider one. The layer is crowded, in that its weakest molecule gains 1.0 eV less than a lone one in r²SCAN+rVV10. Any one molecule's loss can relieve that, so a fast loss may only thin the layer. ", "r²SCAN+rVV10": 1.57, "rev-vdW-DF2": 1.43, "optB88-vdW": 1.43}, {"member": "bare TiN(100)", "note": "CH₃O₃S* + H₂ → MeSO₃H + H*. In r²SCAN+rVV10 its products lie 0.77 eV above that top, which can matter more to its rate. Its cell is the wider one.", "r²SCAN+rVV10": 2.66, "rev-vdW-DF2": 2.62, "optB88-vdW": 2.69}, {"member": "bare W(110)", "note": "CH₃O₃S* + H₂ → MeSO₃H + H*. A stretch of its way has no located saddle, and a higher one may lie there. In r²SCAN+rVV10 its products lie 0.37 eV above that top, which can matter more to its rate. Its cell is the wider one. The layer is crowded, in that its weakest molecule gains 2.0 eV less than a lone one in r²SCAN+rVV10. Any one molecule's loss can relieve that, so a fast loss may only thin the layer. ", "r²SCAN+rVV10": 1.09, "rev-vdW-DF2": 1.08, "optB88-vdW": 1.15}, {"member": "methylated amorphous SiO₂ (a model of SiOCH), with 2.8 Si–CH₃ and 1.4 OH per nm²", "note": "CH₃O₃S* + H₂ → MeSO₃H + H*.", "r²SCAN+rVV10": 1.77, "rev-vdW-DF2": 1.7, "optB88-vdW": 1.81, "HSE06-D3(BJ)": 1.71, "ωB97M-V": 1.85}]}, {"quantity": "the fastest reaction's effective free-energy barrier G at 250 °C and 10 Pa, in eV, such that its rate for a site is (kT/h) exp(−G/kT)", "methods_and_checks": ["Each member is the first loss from one small, full layer, of a molecule from its better-held half (or of the nearest pairs, for a disulfide). A molecule's going back as it came is left out of the losses by heat. Which sorts were searched depends on what lies near those molecules, such as a proton of the face's, so a difference between members may be their packings' doing. A lower path, or another reaction altogether, may exist. Plane-wave PAW DFT on slabs in the DFT code. Learned potentials proposed the structures, r²SCAN+rVV10 converged them, and any other method is a single point on those. Energies have no zero-point terms. The fastest of the searched reactions is taken for each member, by transition-state theory at 250 °C and 10 Pa, so its sort can change along the series. No rate can exceed the gas's collisions with a site. A star marks what is bound to the surface, and an amorphous face is one small patch, whose sites may not be typical. A product can fall back until its by-product leaves, or until a further step uses it up, which is assumed to take a second. An H atom that splits off an arriving molecule on a metal is assumed not to return. This method's transition states missed our check against measurements: r²SCAN+rVV10 put 18 of 19, mostly of small molecules on silicon and metals, lower against the gas than experiments do, and was off by 0.38 eV on average (76% of their mean size, or 3.7 decades in a rate at 250 °C), and rev-vdW-DF2 by 0.30 eV (59%). A second check judged r²SCAN+rVV10's mean errors by pass marks that we fixed beforehand. Its measurements are mostly of small molecules, and its desorptions mostly of weakly bound ones, near 200 K. The 55 free-energy barriers to desorption from metals were 22% off, mostly too high, which passes, but is no better than guessing one value for all (rev-vdW-DF2 was 30% off, mostly too low, and misses). Without Au and Ag r²SCAN+rVV10's error is 32%, which would miss. The 31 on bare oxides and graphite were 18% off, which passes (rev-vdW-DF2 was 29% off, and misses). The 20 prefactors of desorption were 1.5 decades off, mostly too high, which only just passes, but is no better than guessing one value for all. The 16 free-energy barriers to a first reaction on metals were 26% off, mostly too low, which misses (rev-vdW-DF2 was 26% off, mostly too low, and misses). The 14 free-energy barriers to a layer's decomposition on metals were 51% off, mostly too high, which misses, and is no better than guessing one value for all (rev-vdW-DF2 was 50% off, and misses). The worst was four times too high, in a perfect layer that left its fragments no free site, and 3 more layers gave no value. The 10 chances that a precursor reacts at a collision were 4.2 decades off, too high in 8, which misses, and is no better than guessing one value for all (rev-vdW-DF2 was 4.0 decades off, too high in 8, and misses). About half of those references are our estimates from the dose that saturates a face, whereas the calculation is for its best site. The 12 chances that H₂ or CH₄ reacts at a collision with a metal were 1.6 decades off, too high in 12, which passes (rev-vdW-DF2 was 1.0 decades off, too high in 10, and passes). The 43 full layers' densities were 27% off, which misses. On metals the outcome was right for 42 of 43 molecules that react on heating, and 18 of 27 that leave whole, which misses. Another 5 of its slowest cases hadn't ended. No rate was checked for a precursor of Mo, Ru or Hf, on a native oxide, or for any precursor on a layer. These are calculated steps on ideal slabs, and no forecast of whether or where a film grows, even where the methods agree. A rule that we built on such steps called 22 of 50 published cases of selective deposition rightly (44%), where always saying “no selectivity” gets 25."], "members": [{"member": "amorphous Al₂O₃ with 7.2 OH per nm²", "note": "CH₃O₃S* + H₂ → MeSO₃H + H*. Another proposed path, which might be lower, came to nothing in DFT. In r²SCAN+rVV10 its products lie 0.65 eV above that top, which can matter more to its rate. In r²SCAN+rVV10 that rate is 10^-18.7 s⁻¹. The layer is crowded, in that its weakest molecule gains 0.7 eV less than a lone one in r²SCAN+rVV10. Any one molecule's loss can relieve that, so a fast loss may only thin the layer.", "r²SCAN+rVV10": 3.3, "rev-vdW-DF2": 3.15, "optB88-vdW": 3.34, "HSE06-D3(BJ)": 3.33, "ωB97M-V": 3.35}, {"member": "amorphous SiO₂ with 4.1 OH per nm²", "note": "CH₃O₃S* + H₂ → MeSO₃H + H*. In r²SCAN+rVV10 that rate is 10^-14.4 s⁻¹. The layer is crowded, in that its weakest molecule gains 0.5 eV less than a lone one in r²SCAN+rVV10. Any one molecule's loss can relieve that, so a fast loss may only thin the layer.", "r²SCAN+rVV10": 2.85, "rev-vdW-DF2": 2.82, "optB88-vdW": 2.89, "HSE06-D3(BJ)": 2.84, "ωB97M-V": 2.99}, {"member": "amorphous Si₃N₄ with 4.3 NH₂ and 4.3 NH per nm²", "note": "CH₃O₃S* + H₂ → MeSO₃H + H*. In r²SCAN+rVV10 that rate is 10^-18.3 s⁻¹. The layer is crowded, in that its weakest molecule gains 0.3 eV less than a lone one in r²SCAN+rVV10. Any one molecule's loss can relieve that, so a fast loss may only thin the layer.", "r²SCAN+rVV10": 3.25, "rev-vdW-DF2": 3.24, "optB88-vdW": 3.34, "HSE06-D3(BJ)": 3.21, "ωB97M-V": 3.43}, {"member": "bare Mo(110)", "note": "CH₃O₃S* + H₂ → MeSO₃H + H*. A stretch of its way has no located saddle, and a higher one may lie there. Its top has no imaginary vibration among the atoms that were moved, so it's very flat, or needs more of the face to move. Where a top has no imaginary vibration, its softest one is taken as the reaction's. In r²SCAN+rVV10 its products lie 0.64 eV above that top, which can matter more to its rate. In r²SCAN+rVV10 that rate is 10^-6.4 s⁻¹. Its cell is the wider one. The layer is crowded, in that its weakest molecule gains 1.3 eV less than a lone one in r²SCAN+rVV10. Any one molecule's loss can relieve that, so a fast loss may only thin the layer. ", "optB88-vdW": 2.18}, {"member": "bare Ru(0001)", "note": "CH₃O₃S* + H₂ → MeSO₃H + H*. A stretch of its way has no located saddle, and a higher one may lie there. In r²SCAN+rVV10 its products lie 1.31 eV above that top, which can matter more to its rate. In r²SCAN+rVV10 that rate is 10^-11.6 s⁻¹. Its cell is the wider one. The layer is crowded, in that its weakest molecule gains 1.0 eV less than a lone one in r²SCAN+rVV10. Any one molecule's loss can relieve that, so a fast loss may only thin the layer. ", "r²SCAN+rVV10": 2.55, "rev-vdW-DF2": 2.13, "optB88-vdW": 2.33}, {"member": "bare TiN(100)", "note": "CH₃O₃S* + H₂ → MeSO₃H + H*. In r²SCAN+rVV10 its products lie 0.77 eV above that top, which can matter more to its rate. In r²SCAN+rVV10 that rate is 10^-23.6 s⁻¹. Its cell is the wider one.", "r²SCAN+rVV10": 3.8, "rev-vdW-DF2": 3.67, "optB88-vdW": 3.75}, {"member": "bare W(110)", "note": "CH₃O₃S* + H₂ → MeSO₃H + H*. A stretch of its way has no located saddle, and a higher one may lie there. In r²SCAN+rVV10 its products lie 0.37 eV above that top, which can matter more to its rate. In r²SCAN+rVV10 that rate is 10^-7.1 s⁻¹. Its cell is the wider one. The layer is crowded, in that its weakest molecule gains 2.0 eV less than a lone one in r²SCAN+rVV10. Any one molecule's loss can relieve that, so a fast loss may only thin the layer. ", "r²SCAN+rVV10": 2.09, "rev-vdW-DF2": 2.08, "optB88-vdW": 2.13}, {"member": "methylated amorphous SiO₂ (a model of SiOCH), with 2.8 Si–CH₃ and 1.4 OH per nm²", "note": "CH₃O₃S* + H₂ → MeSO₃H + H*. In r²SCAN+rVV10 that rate is 10^-15.6 s⁻¹.", "r²SCAN+rVV10": 2.97, "rev-vdW-DF2": 2.87, "optB88-vdW": 2.94, "HSE06-D3(BJ)": 2.87, "ωB97M-V": 3.02}]}]}